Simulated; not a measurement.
{"formula": "Sr2Pd4ZnSn3", "space_group": "P-4m2", "property": "electric field gradients and quadrupole couplings", "method": {"name": "r²SCAN", "program": "our DFT code", "known_error": "In our tests on 74 crystals, 83 quadrupole couplings of various elements lay typically 10% from the measured ones, and within 25% four times in five, though small ones can be far off."}, "notes": ["The gradients are for atoms at rest. Vzz is the tensor's principal value of largest size. A coupling is the size of eQVzz/h, for the isotope's tabulated quadrupole moment Q (Stone, IAEA, INDC(NDS)-0833, 2021). A site's number counts its element's sites in the structure's order.", "Spin–orbit coupling is left out, which can move the gradients at and beside Sn. In our tests it moved some heavy elements' by next to nothing, and Bi's in Bi₂Se₃ by over half."], "caution": "Some of these results are doubtful; see the notes after them.", "values": {"sites": {"Sr": {"Vzz_1e21_V_per_m2": -0.75, "asymmetry": 0.32, "isotope": "87Sr", "quadrupole_coupling_size_MHz": 5.54, "highest_NQR_line_MHz": 0.915}, "Pd1": {"Vzz_1e21_V_per_m2": 3.5, "asymmetry": 0.0, "isotope": "105Pd", "quadrupole_coupling_size_MHz": 55.8, "highest_NQR_line_MHz": 16.7}, "Pd2": {"Vzz_1e21_V_per_m2": 3.41, "asymmetry": 0.0, "isotope": "105Pd", "quadrupole_coupling_size_MHz": 54.4, "highest_NQR_line_MHz": 16.3}, "Pd3": {"Vzz_1e21_V_per_m2": 5.43, "asymmetry": 0.54, "isotope": "105Pd", "quadrupole_coupling_size_MHz": 86.6, "highest_NQR_line_MHz": 24.7}, "Zn": {"Vzz_1e21_V_per_m2": 3.76, "asymmetry": 0.0, "Vzz_axis": "along c", "isotope": "67Zn", "quadrupole_coupling_size_MHz": 11.1, "highest_NQR_line_MHz": 3.33}, "Sn1": {"Vzz_1e21_V_per_m2": -6.11, "asymmetry": 0.0}, "Sn2": {"Vzz_1e21_V_per_m2": -0.15, "asymmetry": 0.9}}}, "structure": {"cell": {"a": 4.63, "c": 10.504}, "sites": [["Sr", "2g", 0, 0.5, 0.2497], ["Pd", "1a", 0, 0, 0], ["Pd", "1b", 0.5, 0.5, 0], ["Pd", "2g", 0, 0.5, 0.621], ["Zn", "1c", 0.5, 0.5, 0.5], ["Sn", "1d", 0, 0, 0.5], ["Sn", "2g", 0, 0.5, 0.8736]], "relaxed_in": "r²SCAN", "starting_structure": "a calculated one from the Alexandria database"}, "ground_state": {"method": "r²SCAN", "program": "our DFT code", "energy_above_hull_meV_per_atom": 25, "magnetic_order": "none"}, "notes_on_the_results": {"notes": ["The gradient at Pd1, Pd2 and Pd3 is what is left of large parts that cancel. In our repeats of gradients over 0.3 × 10²¹ V/m² that passed our other checks, our DFT code's and VASP's sizes differed by over a quarter at 3 of 36 sites of Pd and 12 of 55 of Pt.", "At Sr, Pd1, Pd2, Pd3, Sn1 and Sn2, a coarser mesh of k-points may change the gradient by up to a quarter, or by 0.04 × 10²¹ V/m² where it is small.", "Where the asymmetry is near 1, Vzz's sign and axis say little."]}, "run_times": {"this_property": ["Our DFT code, r²SCAN single point with electric field gradients (10 atoms, 1,800 k-points): 27 s on 16 vCPUs (AMD EPYC).", "Our DFT code, r²SCAN single point with electric field gradients (10 atoms, 784 k-points): 48 s on 4 vCPUs (AMD EPYC).", "Together these used 10 vCPU-minutes."]}}